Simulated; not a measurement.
{"formula": "LaAgTeS", "space_group": "R-3m", "property": "lattice thermal conductivity", "of": {"temperature_K": 300}, "method": {"name": "harmonic phonons by finite displacements in r²SCAN+rVV10", "program": "Our DFT code for the forces and phonopy 4.13 for the interpolation, with our own scripts for the force constants and sums", "known_error": "In our tests of r²SCAN, 11 of 136 crystals with a measured structure had an imaginary mode, and in 7 crystals whose lowest mode was at 20i to 73i cm⁻¹, VASP's lay within 9 cm⁻¹ of it."}, "notes": ["Wavevectors q are in the reciprocal axes of the conventional cell.", "The values leave out spin–orbit coupling.", "The remaining notes are on the crystal's structure and ground state.", "r²SCAN+rVV10 puts Cu's and Ag's filled d levels too high, so such a compound's gap is typically 0.6 to 1.1 eV too narrow, and can close.", "With spin–orbit coupling a gap in r²SCAN+rVV10 is usually too narrow, so it needn't be nearer the real one than the gap without."], "values": {"conductivity_W_per_m_K": null}, "structure": {"cell": {"a": 4.676, "c": 35.118}, "sites": [["Ag", "6c", 0, 0, 0.1928], ["La", "6c", 0, 0, 0.3861], ["Te", "6c", 0, 0, 0.1115], ["S", "6c", 0, 0, 0.3034]], "relaxed_in": "r²SCAN+rVV10", "starting_structure": "a calculated one from the Alexandria database"}, "ground_state": {"method": "r²SCAN+rVV10", "program": "our DFT code", "energy_above_hull_meV_per_atom": 14, "magnetic_order": "none"}, "notes_on_the_results": {"notes": ["No conductivity was calculated, since the Boltzmann equation needs every phonon to be real.", "There are imaginary modes at 1 of the 4 wavevectors that were calculated. The lowest calculated mode is 13i cm⁻¹ at q = (0, 0, 3/2). It has 36% of its kinetic energy on Ag, 31% on Te and 27% on La, and moves the atoms mostly perpendicular to c. Ag moves furthest. So the crystal would probably distort at 0 K, unless zero-point motion prevents it. Heat can make such a structure stable, which harmonic phonons can't show."]}, "run_times": {"this_property": ["Our DFT code, r²SCAN+rVV10 single point (8 atoms, 128 k-points): 12 s on 4 vCPUs (AMD EPYC).", "Our DFT code, r²SCAN+rVV10 single point, 28 runs: from 10 s (8 atoms, 128 k-points) to 25 s (16 atoms, 64 k-points) on 16 vCPUs (AMD EPYC), summing to 8.1 min.", "Our DFT code, r²SCAN DFPT permittivity and Born charges with their ground state (8 atoms, 100 k-points, further k-points of its own for the field's response): 23 s on 16 vCPUs (AMD EPYC).", "phonopy, phonon spectrum and thermal properties from given force constants (8 atoms): 3 s on 4 vCPUs (Intel Xeon).", "phonopy, phonon density of states from given force constants (8 atoms): 2 s on 4 vCPUs (Intel Xeon).", "Together these used 2.3 vCPU-hours."]}}